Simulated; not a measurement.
{"formula": "Zn3GaAlSe6", "space_group": "R3", "property": "point defect", "of": {"defect": "interstitial H"}, "method": {"name": "HSE06 supercell at one k-point, with the atoms held where r²SCAN left them after a search in PBEsol, and corrected for its size", "program": "VASP 6.6.1, with our DFT code for the band gap and the permittivities, and pydefect 0.10.1 for the correction", "known_error": "Hydrogen's levels were 0.09 eV from measured ones on average in eight semiconductors."}, "notes": ["Charges from +1 to −3 were calculated, in a supercell of 55 atoms whose images lie 10.2 Å apart. There, at one mean-value k-point, away from Γ, VASP relaxed 17 defect structures with PBEsol, and then, with r²SCAN, the best at each charge that the defect held. A relaxation stops, often at its first step in the second functional, once it is predicted to gain under 4 meV more in the first or 8 meV in the second, and that gain is counted. One that runs out of steps may have up to 50 meV left. The size correction (after Kumagai and Oba) uses a static permittivity of 9.0 to 9.7 by axis.", "Only its likeliest places were calculated, so a lower one may have been missed. Only the nearest neighbours are listed, so longer bonds may be left out.", "The remaining notes are on the crystal's structure and ground state.", "The gap in r²SCAN is typically 20 to 30% too narrow, by our tests."], "caution": "Some of these results are doubtful; see the notes after them.", "structure": {"cell": {"a": 6.867, "c": 19.354}, "sites": [["Zn", "9b", 0.0057, 0.3154, 0], ["Ga", "3a", 0, 0, 0.1647], ["Al", "3a", 0, 0, 0.5006], ["Se", "3a", 0, 0, 0.2907], ["Se", "3a", 0, 0, 0.6261], ["Se", "3a", 0, 0, 0.9478], ["Se", "9b", 0.0005, 0.3363, 0.127]], "relaxed_in": "r²SCAN", "starting_structure": "a calculated one, made by putting other elements into a structure from the Materials Project or the Crystallography Open Database and relaxing it with the learned potential PET-OMat"}, "values": {"host_band_gap_eV": 2.58, "stable_charges": [1, -1], "transition_levels": [{"charges": "+1/-1", "above_valence_band_eV": 1.71, "below_conduction_band_eV": 0.88}]}, "ground_state": {"method": "r²SCAN", "program": "our DFT code", "energy_above_hull_meV_per_atom": 22, "magnetic_order": "none"}, "notes_on_the_results": {"notes": ["VASP then ran HSE06 on four of the defect's structures and on the perfect cell, with the atoms held. Those are the states that were stable in r²SCAN or might become so, and the hybrid hasn't tested any other charge. The valence-band top is the perfect cell's highest level, moved by r²SCAN's step from its k-point to the true top, and the gap of 2.6 eV is HSE06's by our DFT code.", "As the Fermi level rises through the gap, the defect's charge goes from +1 to −1. (+1/−1) lies 1.71 eV above the valence-band top and 0.88 eV below the conduction-band bottom. It takes more than one electron at once (negative U), and there the charge 0 lies 0.75 eV higher.", "Counting from the valence-band top, the study from r²SCAN's energies, in the same gap, has (+1/−1) at 1.59 eV.", "At a charge of +1, it has 1 Se at 1.54 Å. At a charge of −1, it has 1 Al at 1.69 Å and 1 Ga at 1.85 Å.", "HSE06 often makes so wide a gap too narrow, by a few tenths of an eV or, in the widest, by over 2 eV, so levels may lie further from one edge or both than is given, and one just inside the true gap may be missed."]}, "run_times": {"this_property": ["Our DFT code, r²SCAN single point (11 atoms, 50 k-points): 6 s on 4 vCPUs (AMD EPYC).", "Our DFT code, HSE06 single point with band energies (11 atoms, 50 k-points, bands at 2 k-points): 2.1 min on 16 vCPUs (Intel Xeon).", "Our DFT code, r²SCAN single point with band energies (11 atoms, 81 k-points, bands at 4 k-points): 8 s on 4 vCPUs (AMD EPYC).", "Our DFT code, r²SCAN DFPT Γ-point phonons, permittivity and Born charges with their ground state (11 atoms, 4×4×4 k-mesh, further k-points of its own for the field's response): 84 s on 16 vCPUs (AMD EPYC).", "pydefect, finite-size charge corrections, 25 runs: 2 s each on 4 vCPUs, summing to 50 s.", "Its runs, timed or not, include those on the perfect crystal, and the semilocal search for the defect's structures."]}}